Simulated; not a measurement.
{"formula": "Sc2Au4Zn5", "space_group": "Fmmm", "property": "optical response and colour of a metal", "method": {"name": "r²SCAN", "program": "dft", "known_error": "In our tests on 21 metals, its reflectance near 633 nm missed the measured one by 4 percentage points in the median, but by 19 to 28 in copper, TiN and AuAl₂, and in an earlier test by 38 in VN."}, "notes": ["The spectrum is that of independent particles, without local fields or spin–orbit coupling. The free electrons' damping isn't calculated, but taken as 0.1 eV. The transitions between bands are smeared by 0.1 eV, and their lifetimes, which would smooth peaks and dips, are left out.", "A reflectance is a flat surface's at normal incidence, and the colour is that of its mirror reflection in daylight. They and ε are means over polarisations. The film is free-standing and has that mean ε, and the sunlight is AM1.5G. The sphere is far smaller than the wavelength, and a value for a range is a mean over photon energy.", "r²SCAN puts the filled d bands of Au too high, so any transitions from them begin too low, in a true metal by some tenths of an eV.", "The lowest plasmon is taken as the first energy at which ε₁ rises through zero with an ε₂ under 2, or under 5 if that zero is sharp. The strongest peak of energy loss can lie far higher. Over 8 eV ε₁ often grazes zero, so the plasmon can be many eV wide, and another zero could have counted. Its energy hasn't been tested against measurement."], "structure": {"cell": {"a": 5.134, "b": 8.692, "c": 17.543}, "sites": [["Sc", "8i", 0, 0, 0.3866], ["Au", "16m", 0, 0.1632, 0.1298], ["Zn", "4a", 0, 0, 0], ["Zn", "8e", 0.25, 0.25, 0], ["Zn", "8f", 0.25, 0.25, 0.25]], "relaxed_in": "r²SCAN", "starting_structure": "a guess, made by putting other elements into a known structure and scaling its cell"}, "values": {"unscreened_plasma_energy_of_free_electrons_eV": 2.67, "least_unscreened_plasma_energy_over_polarisations_eV": 2.6, "polarisation_of_plasmon_and_onset": "none, as they are those of the mean ε", "lowest_plasmon_eV": 11.29, "interband_onset_eV": null, "reflectance_percent": {"450 nm": 51, "550 nm": 56, "633 nm": 60, "650 nm": 60}, "permittivity_at_633_nm": {"ε1": -5.7, "ε2": 21}, "interband_ε2": {"0.5 eV": 79, "0.75 eV": 79, "1 eV": 46, "1.25 eV": 37, "1.5 eV": 26, "2 eV": 20, "3 eV": 13, "5 eV": 8.2}, "plasmonic_quality_−ε1/ε2_at_633_nm": 0.27, "colour_CIELAB": {"L*": 80, "a*": 1, "b*": 6, "C*": 6}, "sunlight_absorbed_by_an_opaque_piece_percent": 39, "daylight_through_a_10_nm_film_percent": 26, "width_of_hyperbolic_range_eV": 0.0, "absorption_of_a_small_sphere_in_water_um2_per_um3": {"400 to 700 nm": 16, "700 to 1350 nm": 5.0}, "mean_interband_ε2_from_800_to_2500_nm": 52}, "ground_state": {"method": "r²SCAN", "program": "dft", "energy_above_hull_meV_per_atom": 49, "magnetic_order": "none"}, "notes_on_the_results": {"notes": ["The free electrons' plasma energy is 2.67 eV (2.7 along a, 2.6 along b and 2.7 along c). The mean ε₁ first rises through zero at 0.25 eV, but with an ε₂ of 116 that is too damped to count as a plasmon. The lowest zero that is sharp, or has little loss, is the plasmon at 11.29 eV.", "The mean ε₂ of the transitions between bands is already over 1 at 0.3 eV, the lowest energy that is looked at, so no onset is given. A clear window, in which it stays under 1 just above the plasmon, is looked for only where the plasmon lies under 5 eV.", "At 633 nm, by axis, ε is −1.8 + 24i along a, 0.53 + 19i along b and −16 + 21i along c. Depending on the polarisation, it reflects 58% along a, 52% along b and 71% along c, a contrast of 19 points.", "The absorption of a small sphere of it in water has no strong, clear peak between 0.5 and 5 eV, but rises to 63 μm² per μm³ by 5 eV. The sphere's plasmon needs ε₁ near −3.5 and a small ε₂.", "From 1.41 eV to 3.09 eV, ε₁ is negative for one polarisation and positive for another, and that is the widest of several such stretches. But to count as hyperbolic it has to be larger in size than ε₂ in both, and no such range is 0.05 eV wide. Within that stretch it comes nearest at 1.56 eV, where ε is 0.90 + 20i along a, 7.2 + 15i along b and −26 + 39i along c."]}, "run_times": {"this_property": ["r²SCAN single point with independent-particle optics (11 atoms, 300 k-points, 150-point k-mesh for the optics, 149 bands, k·p interpolation between the k-points): 1.9 min on 4 vCPUs (AMD EPYC)."]}}